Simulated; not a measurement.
{"formula": "Mg4RhCu", "space_group": "P4/mmm", "property": "electric field gradients and quadrupole couplings", "method": {"name": "r²SCAN", "program": "dft", "known_error": "In our tests on 74 crystals, 83 quadrupole couplings of various elements lay typically 10% from the measured ones, and within 25% four times in five, though small ones can be far off."}, "caution": "Some of these results are doubtful; see the notes after them.", "structure": {"cell": {"a": 3.193, "c": 10.076}, "sites": [["Mg", "2g", 0, 0, 0.3506], ["Mg", "2h", 0.5, 0.5, 0.1407], ["Rh", "1a", 0, 0, 0], ["Cu", "1d", 0.5, 0.5, 0.5]], "relaxed_in": "r²SCAN", "starting_structure": "a calculated one from the Alexandria database"}, "values": {"sites": null}, "ground_state": {"method": "r²SCAN", "program": "dft", "energy_above_hull_meV_per_atom": 40, "magnetic_order": "none"}, "notes_on_the_results": {"notes": ["The gradients are for atoms at rest. Vzz is the tensor's principal value of largest size, in 10²¹ V/m², and η its asymmetry. C_Q is the size of eQVzz/h, for ⁶³Cu, which has spin 3/2 and Q = −220 mb (Stone, IAEA, INDC(NDS)-0833, 2021). A site's number counts its element's sites in the structure's order. None is given as a value, since a gradient at Cu didn't settle.", "The gradient at Cu didn't settle, since its Vzz of about +0.12 changes by 0.04 on a coarser mesh of k-points.", "Vzz at other sites: Mg1 +0.38, Mg2 +0.74, Rh +3.87.", "At another element's site that isn't called unsure, a coarser mesh of k-points may change the gradient by up to a quarter, or by 0.04 × 10²¹ V/m² where it is small.", "The remaining notes are on the crystal's structure and ground state.", "The crystal lies 40 meV per atom above another structure of this formula, one built by analogy with a form of Mg₄PdCu, in space group I422."]}, "run_times": {"this_property": ["r²SCAN single point with electric field gradients (6 atoms, 3,888 k-points): 12 s on 16 vCPUs (AMD EPYC).", "r²SCAN single point with electric field gradients (6 atoms, 1,800 k-points): 18 s on 4 vCPUs (AMD EPYC).", "Together these used 4.4 vCPU-minutes."]}}